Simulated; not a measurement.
{"formula": "Ca5Ni6Ge6", "space_group": "Im-3m", "property": "optical response and colour of a metal", "method": {"name": "r²SCAN", "program": "dft", "known_error": "In our tests on 21 metals, its reflectance near 633 nm missed the measured one by 4 percentage points in the median, but by 19 to 28 in copper, TiN and AuAl₂, and in an earlier test by 38 in VN."}, "notes": ["The spectrum is that of independent particles, without local fields or spin–orbit coupling. The free electrons' damping isn't calculated, but taken as 0.1 eV. The transitions between bands are smeared by 0.1 eV, and their lifetimes, which would smooth peaks and dips, are left out.", "A reflectance is a flat surface's at normal incidence, and the colour is that of its mirror reflection in daylight. They and ε are means over polarisations. The film is free-standing and has that mean ε, and the sunlight is AM1.5G. The sphere is far smaller than the wavelength, and a value for a range is a mean over photon energy.", "The lowest plasmon is taken as the first energy at which ε₁ rises through zero with an ε₂ under 2, or under 5 if that zero is sharp. The strongest peak of energy loss can lie far higher. Over 8 eV ε₁ often grazes zero, so the plasmon can be many eV wide, and another zero could have counted. Its energy hasn't been tested against measurement."], "structure": {"cell": {"a": 8.452}, "sites": [["Ca", "2a", 0, 0, 0], ["Ca", "8c", 0.25, 0.25, 0.25], ["Ni", "12d", 0.25, 0, 0.5], ["Ge", "12e", 0.3524, 0, 0]], "relaxed_in": "r²SCAN", "starting_structure": "a guess, made by putting other elements into another crystal's structure, and relaxing or resizing it with learned potentials"}, "values": {"unscreened_plasma_energy_of_free_electrons_eV": 3.56, "lowest_plasmon_eV": 14.61, "interband_onset_eV": null, "reflectance_percent": {"450 nm": 40, "550 nm": 54, "633 nm": 49, "650 nm": 47}, "permittivity_at_633_nm": {"ε1": 4.7, "ε2": 18}, "interband_ε2": {"0.5 eV": 49, "0.75 eV": 21, "1 eV": 21, "1.25 eV": 13, "1.5 eV": 12, "2 eV": 19, "3 eV": 8.3, "5 eV": 7.1}, "colour_CIELAB": {"L*": 76, "a*": -2, "b*": 12, "C*": 13}, "sunlight_absorbed_by_an_opaque_piece_percent": 51, "daylight_through_a_10_nm_film_percent": 31, "absorption_of_a_small_sphere_in_water_um2_per_um3": {"400 to 700 nm": 21, "700 to 1350 nm": 8.3}, "mean_interband_ε2_from_800_to_2500_nm": 21}, "ground_state": {"method": "r²SCAN", "program": "dft", "energy_above_hull_meV_per_atom": 31, "magnetic_order": "none"}, "notes_on_the_results": {"notes": ["The mean ε₁ first rises through zero at 1.34 eV, but with an ε₂ of 11 that is too damped to count as a plasmon. The lowest zero that is sharp, or has little loss, is the plasmon at 14.61 eV.", "Up to 8 eV, the mean ε₂ of the transitions between bands has local peaks of 51 at 0.5 eV and 19 at 2.0 eV. It is already over 1 at 0.3 eV, the lowest energy that is looked at, so no onset is given. A clear window, in which it stays under 1 just above the plasmon, is looked for only where the plasmon lies under 5 eV.", "Between 0.5 and 5 eV, a small sphere of it in water absorbs with its most prominent peak at 1.32 eV, where its cross-section for each volume is 12 μm² per μm³ and ε is −0.79 + 11i. By 5 eV that cross-section has risen further, to 58. The sphere's plasmon needs ε₁ near −3.5 and a small ε₂."]}, "run_times": {"this_property": ["r²SCAN single point with independent-particle optics (17 atoms, 6×6×6 k-mesh, 266 bands, k·p interpolation between the k-points): 2.7 min on 4 vCPUs (AMD EPYC)."]}}